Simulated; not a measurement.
{"material": "amorphous SiO₂/largely crystalline HfO₂ with an oxide layer of Sm", "family": "dipole layers between amorphous silica and largely crystalline hafnia", "design": {"dopant": "Sm", "codopant": null, "share": 50}, "added_cations_1e14_per_cm2": {"Sm": 7.26}, "method": "Learned potentials made this structure. NEP89 quenched the two films, and PET-MAD relaxed them, and then, with every mass set to 25 u, melted the middle of the stack at 5000 K, held it at 3200 K for 4.5 ps, cooled it to 1400 K in 9 ps and then to 100 K, and relaxed it. r²SCAN in our DFT code at 500 eV (PAW, Γ point, dipole correction) then relaxed it for up to 12 steps, towards 0.12 eV/Å. Atoms tagged 0 stayed where the potentials put them, and those tagged 2 moved as one body. The undoped stacks' and crystalline oxides' values were calculated beforehand in our DFT code, with the same PAW files. A threshold shift is the vacuum step of a blank, which is the same stack with a layer of HfO₂, less this stack's. The learned potential is poor for open 4f shells, so it melted Y in place of Sm, and only the DFT relaxation tells the two apart. There Sm is trivalent, with its 4f electrons held in the core, so their levels are left out of the gap.", "check_against_measurements": "This method missed its check: for six elements, differences between mean shifts were 0.32 V off, where 0.25 was allowed and predicting no change gives 0.44. That supports a large change's direction, and not its size. The other quantities are unchecked. No measured shift was compared for Sm.", "limits": "There is no silicon channel, gate metal or fixed charge, and the layer was put at the interface by hand. The potentials have no explicit long-range electrostatics. PET-MAD's energies favour large dipoles more than r²SCAN's do, so it probably exaggerates differences between layers. The slab's free faces can set its gap. The melt's height is fixed by an assumed volume for each oxide, which the added thickness mostly repeats.", "note": "This is one small glass. Its step scatters from glass to glass by 0.6 to 1.2 V, depending on the layer, so only the mean of many is a prediction. A state's shares are as our DFT code divides it among the atoms, and another division would give other shares.", "caution": "Some of these results are doubtful; see the notes after them.", "zero_of_the_shifts": "The blank only adds HfO₂ to HfO₂, which should shift nothing, yet its vacuum step lies 0.26 ± 0.05 V from that of the stack with no layer, for an unknown cause. So the zero of these shifts is unsure by about that much, and those from the blank were mostly more negative than the measured ones.", "threshold_shift_of_all_cells_V": {"mean": -0.612, "standard_error": 0.08, "cells": 127, "mean_from_the_stack_with_no_layer": -0.344}, "r2SCAN": {"vacuum_step_hafnia_less_silica_eV": -0.968, "slab_gap_eV": 3.972, "highest_filled_state_shares": {"O": 0.94, "Si": 0.0, "Hf": 0.06, "Sm": 0.0}, "lowest_empty_state_shares": {"O": 0.62, "Si": 0.06, "Hf": 0.07, "Sm": 0.25}, "threshold_shift_V": 0.017, "largest_force_left_eV_per_angstrom": 0.115, "dopants": {"Sm": {"effective_coordination_number": 4.88, "oxygen_bond_angstrom": 2.28, "share_of_its_oxygens_on_Si": 0.5, "share_of_its_oxygens_on_Hf": 0.61}}, "Si_O_Si_bridges": 39, "oxygens_on_one_Si": 18, "O_O_bonds": 0}, "structure_from_the_learned_potentials": {"cell_angstrom": [10.5, 10.5, 29.0], "elements": "O O O O Si O O Si O O O Si O O Si O O Si O O O O O O O O O O Si O Si O Si O O Si O Si O O O O Si O Si O O Si O O Si Si Si O O Si O O O O O Si Si O Si Si O Si Si Si O O O O O O O O O O Hf Hf Hf Hf Hf O Hf O O Hf Hf O O O O O O O O Hf O O O Hf Hf O Hf O O Hf Hf O Hf O O Hf O O O O O O Hf O O Hf Hf Hf O O Hf Hf Hf O Hf O O O O O O O O O Sm O O O O Sm O Sm O O O Sm Sm O Sm O Sm O Sm O", "tags": "01000010101100001000110010110110011101110110101010101000111111100011011021212121222121112212122222112212122111122221211112211211211122221111122111111111111111111111", "positions_angstrom": [[1.927, 1.31, 7.463], [7.358, 4.403, 15.07], [3.949, 4.829, 5.692], [0.362, 1.265, 5.342], [1.901, 1.433, 5.83], [4.692, 8.739, 5.208], [4.357, 9.463, 18.595], [2.369, 4.428, 5.822], [1.451, 1.695, 12.074], [0.579, 6.617, 7.266], [2.048, 1.864, 15.444], [7.049, 8.793, 15.989], [9.398, 4.539, 7.043], [5.057, 4.369, 7.893], [8.849, 8.543, 5.888], [2.846, 0.21, 5.316], [10.156, 0.666, 13.657], [0.757, 1.27, 8.58], [10.086, 7.746, 5.167], [2.122, 8.178, 5.687], [4.736, 0.511, 11.556], [9.096, 9.592, 9.822], [7.41, 8.107, 5.255], [7.438, 3.297, 8.268], [5.615, 2.506, 9.926], [5.612, 6.641, 6.502], [5.054, 8.142, 9.551], [0.527, 9.621, 11.899], [5.364, 5.053, 6.462], [9.439, 7.186, 12.972], [4.724, 9.908, 17.102], [6.166, 9.104, 7.326], [8.04, 3.655, 6.791], [2.292, 4.854, 13.8], [0.025, 5.068, 9.33], [9.165, 8.106, 9.039], [9.86, 1.13, 7.775], [3.057, 0.744, 15.019], [4.466, 3.748, 16.162], [0.689, 2.458, 9.665], [2.357, 2.89, 5.269], [0.216, 7.896, 9.748], [0.178, 9.452, 10.31], [6.804, 4.389, 5.981], [1.878, 2.563, 10.767], [1.598, 4.3, 7.278], [3.16, 1.947, 10.047], [5.981, 8.136, 6.018], [7.925, 8.811, 17.393], [1.528, 5.65, 5.067], [7.094, 1.653, 17.45], [9.491, 1.085, 6.188], [6.068, 3.775, 9.071], [8.904, 10.156, 5.736], [3.611, 9.394, 7.514], [0.962, 7.053, 5.749], [5.48, 8.698, 16.323], [1.497, 6.505, 12.111], [8.307, 7.022, 9.856], [1.098, 10.434, 9.464], [6.117, 4.867, 10.366], [5.493, 4.982, 11.916], [4.632, 1.243, 10.161], [8.875, 8.168, 7.462], [4.966, 9.235, 8.405], [0.256, 5.11, 7.781], [5.78, 0.688, 17.226], [2.534, 5.263, 12.257], [3.306, 9.262, 5.915], [1.055, 0.377, 12.896], [5.062, 0.24, 8.994], [8.444, 2.309, 5.968], [2.518, 6.531, 23.87], [8.335, 5.863, 17.82], [2.514, 1.282, 23.873], [2.384, 10.284, 20.338], [6.016, 8.971, 23.929], [8.139, 0.786, 18.355], [4.263, 1.321, 21.919], [3.41, 10.231, 16.242], [9.517, 5.16, 22.399], [4.266, 2.574, 23.503], [0.767, 7.823, 23.501], [8.75, 4.05, 16.788], [7.765, 7.824, 23.501], [0.487, 7.404, 18.166], [0.76, 4.114, 19.693], [9.582, 10.405, 20.283], [7.765, 1.324, 21.918], [0.766, 2.573, 23.502], [10.228, 1.228, 18.863], [2.517, 8.972, 23.933], [2.294, 10.353, 13.81], [0.768, 4.045, 22.113], [0.762, 1.322, 21.917], [2.517, 3.722, 23.931], [9.515, 6.528, 23.871], [7.763, 6.573, 21.916], [4.277, 6.249, 18.238], [0.829, 8.862, 19.728], [6.014, 6.53, 23.871], [9.516, 3.719, 23.924], [9.1, 8.01, 19.753], [2.519, 10.41, 22.404], [7.929, 6.316, 19.785], [6.016, 1.281, 23.873], [6.016, 5.16, 22.4], [9.67, 5.88, 15.545], [9.524, 5.133, 20.286], [9.459, 7.448, 16.862], [4.15, 0.622, 19.868], [7.766, 9.296, 22.113], [6.016, 10.41, 22.403], [9.517, 8.968, 23.924], [6.017, 3.722, 23.928], [7.753, 9.569, 19.53], [4.264, 6.571, 21.914], [6.087, 0.027, 20.294], [5.982, 5.463, 20.158], [6.55, 6.082, 12.559], [4.526, 1.311, 14.529], [4.266, 4.044, 22.114], [4.266, 7.822, 23.501], [1.516, 4.572, 17.847], [7.646, 7.497, 15.218], [7.767, 2.574, 23.502], [2.252, 6.412, 18.0], [5.755, 3.073, 14.751], [4.266, 9.294, 22.114], [2.422, 5.102, 20.212], [8.17, 5.879, 13.924], [4.606, 7.25, 19.893], [9.518, 10.41, 22.401], [0.77, 9.296, 22.114], [2.517, 5.159, 22.401], [7.766, 4.046, 22.112], [9.161, 4.524, 12.791], [6.488, 7.939, 19.662], [7.758, 2.151, 16.051], [6.835, 3.137, 18.069], [1.18, 2.245, 19.628], [9.516, 1.278, 23.874], [0.765, 6.571, 21.916], [9.665, 3.146, 18.307], [6.546, 7.688, 10.945], [0.616, 10.102, 18.216], [2.192, 6.442, 16.044], [7.06, 1.957, 13.497], [7.229, 9.14, 12.323], [0.953, 6.85, 14.334], [5.257, 3.827, 12.991], [8.974, 9.212, 13.685], [10.192, 3.402, 15.596], [10.309, 8.457, 15.351], [2.01, 4.089, 11.252], [2.077, 3.919, 15.771], [9.065, 2.584, 13.964], [4.035, 5.713, 11.783], [5.969, 0.195, 13.203], [4.034, 2.254, 18.951], [10.079, 5.896, 11.146], [2.582, 7.764, 19.621], [4.912, 4.068, 18.414], [7.352, 10.014, 15.001]]}, "structure_after_r2SCAN": {"cell_angstrom": [10.5, 10.5, 29.0], "elements": "O O O O Si O O Si O O O Si O O Si O O Si O O O O O O O O O O Si O Si O Si O O Si O Si O O O O Si O Si O O Si O O Si Si Si O O Si O O O O O Si Si O Si Si O Si Si Si O O O O O O O O O O Hf Hf Hf Hf Hf O Hf O O Hf Hf O O O O O O O O Hf O O O Hf Hf O Hf O O Hf Hf O Hf O O Hf O O O O O O Hf O O Hf Hf Hf O O Hf Hf Hf O Hf O O O O O O O O O Sm O O O O Sm O Sm O O O Sm Sm O Sm O Sm O Sm O", "tags": "01000010101100001000110010110110011101110110101010101000111111100011011021212121222121112212122222112212122111122221211112211211211122221111122111111111111111111111", "positions_angstrom": [[1.927, 1.31, 7.463], [7.322, 4.212, 15.067], [3.949, 4.829, 5.692], [0.362, 1.265, 5.342], [1.901, 1.433, 5.83], [4.692, 8.739, 5.208], [4.22, 9.281, 18.595], [2.369, 4.428, 5.822], [1.586, 1.592, 12.052], [0.579, 6.617, 7.266], [1.849, 1.656, 15.393], [6.921, 8.598, 16.03], [9.398, 4.539, 7.043], [5.057, 4.369, 7.893], [8.849, 8.543, 5.888], [2.846, 0.21, 5.316], [10.22, 0.534, 13.541], [0.757, 1.27, 8.58], [10.086, 7.746, 5.167], [2.122, 8.178, 5.687], [4.585, 0.52, 11.515], [9.157, 9.505, 9.853], [7.41, 8.107, 5.255], [7.438, 3.297, 8.268], [5.64, 2.487, 9.925], [5.612, 6.641, 6.502], [4.971, 8.113, 9.518], [0.677, 9.498, 11.818], [5.364, 5.053, 6.462], [9.447, 7.072, 13.068], [4.599, 9.73, 17.106], [6.166, 9.104, 7.326], [8.04, 3.655, 6.791], [2.352, 4.838, 13.831], [0.058, 4.981, 9.317], [9.226, 8.044, 9.024], [9.86, 1.13, 7.775], [2.947, 0.601, 15.041], [4.406, 3.601, 16.149], [0.669, 2.409, 9.717], [2.357, 2.89, 5.269], [0.3, 7.839, 9.654], [0.267, 9.373, 10.251], [6.804, 4.389, 5.981], [1.902, 2.54, 10.769], [1.598, 4.3, 7.278], [3.178, 2.042, 9.955], [5.981, 8.136, 6.018], [7.755, 8.611, 17.455], [1.528, 5.65, 5.067], [6.988, 1.445, 17.443], [9.491, 1.085, 6.188], [6.068, 3.755, 9.064], [8.904, 10.156, 5.736], [3.611, 9.394, 7.514], [0.962, 7.053, 5.749], [5.334, 8.518, 16.303], [1.594, 6.516, 12.139], [8.384, 6.923, 9.799], [1.121, 10.412, 9.41], [6.14, 4.828, 10.38], [5.521, 4.853, 11.956], [4.607, 1.258, 10.123], [8.875, 8.168, 7.462], [4.966, 9.235, 8.405], [0.256, 5.11, 7.781], [5.663, 0.5, 17.208], [2.574, 5.236, 12.29], [3.306, 9.262, 5.915], [1.133, 0.254, 12.815], [5.078, 0.242, 8.983], [8.444, 2.309, 5.968], [2.355, 6.33, 23.908], [8.191, 5.672, 17.861], [2.351, 1.081, 23.91], [2.223, 10.084, 20.374], [5.852, 8.77, 23.966], [7.994, 0.581, 18.387], [4.1, 1.12, 21.956], [3.282, 10.062, 16.244], [9.353, 4.959, 22.436], [4.103, 2.373, 23.54], [0.604, 7.622, 23.538], [8.632, 3.866, 16.846], [7.602, 7.623, 23.538], [0.357, 7.21, 18.256], [0.575, 3.88, 19.74], [9.441, 10.217, 20.318], [7.602, 1.123, 21.955], [0.603, 2.372, 23.539], [10.083, 1.01, 18.88], [2.353, 8.77, 23.97], [2.328, 10.172, 13.77], [0.604, 3.844, 22.15], [0.599, 1.121, 21.954], [2.353, 3.522, 23.968], [9.351, 6.327, 23.908], [7.6, 6.372, 21.953], [4.134, 6.109, 18.313], [0.685, 8.677, 19.789], [5.851, 6.329, 23.908], [9.353, 3.518, 23.961], [8.944, 7.818, 19.781], [2.355, 10.209, 22.441], [7.778, 6.129, 19.826], [5.852, 1.08, 23.91], [5.852, 4.959, 22.437], [9.636, 5.76, 15.613], [9.353, 4.932, 20.329], [9.34, 7.289, 16.948], [3.982, 0.409, 19.897], [7.602, 9.096, 22.15], [5.853, 10.209, 22.44], [9.353, 8.767, 23.961], [5.853, 3.521, 23.965], [7.592, 9.383, 19.579], [4.1, 6.37, 21.951], [5.924, -0.166, 20.33], [5.84, 5.282, 20.213], [6.58, 5.904, 12.634], [4.387, 1.234, 14.597], [4.102, 3.843, 22.151], [4.102, 7.621, 23.538], [1.346, 4.364, 17.91], [7.541, 7.302, 15.28], [7.603, 2.373, 23.539], [2.1, 6.192, 18.175], [5.698, 2.918, 14.745], [4.103, 9.094, 22.151], [2.249, 4.907, 20.224], [8.206, 5.741, 14.011], [4.469, 7.088, 19.96], [9.354, 10.208, 22.438], [0.606, 9.095, 22.152], [2.353, 4.958, 22.438], [7.602, 3.845, 22.149], [9.165, 4.404, 12.831], [6.347, 7.759, 19.714], [7.693, 1.947, 16.07], [6.746, 2.934, 18.061], [1.018, 2.016, 19.682], [9.353, 1.076, 23.911], [0.602, 6.37, 21.954], [9.524, 2.959, 18.378], [6.513, 7.472, 10.864], [0.474, 9.888, 18.25], [2.137, 6.279, 16.207], [6.937, 1.711, 13.54], [7.134, 8.958, 12.307], [1.06, 6.939, 14.437], [5.226, 3.652, 12.954], [8.906, 9.144, 13.702], [10.088, 3.251, 15.67], [10.178, 8.386, 15.506], [1.962, 4.062, 11.315], [1.965, 3.789, 15.793], [9.014, 2.421, 13.947], [4.085, 5.626, 11.792], [5.736, -0.054, 13.216], [3.859, 1.993, 18.918], [10.139, 5.785, 11.207], [2.446, 7.583, 19.736], [4.784, 3.879, 18.456], [7.244, 9.831, 15.067]]}, "notes_on_the_results": {"known_limit": "Where our DFT code holds a lanthanide's 4f shell in the core, it uses pslibrary's PAW files with an added f projector. That projector was set by agreement with VASP, so a repeat in VASP isn't wholly independent. "}, "run_times": ["melt and quench of 2 cells with the learned potential PET-MAD, 64 runs (164 atoms): 2,172 to 5,386 s each on 4 vCPUs (AMD EPYC, Intel Xeon).", "r²SCAN relaxation in our DFT code, 128 runs (164 atoms): 154 to 1,190 s each on 16 vCPUs (AMD EPYC, Intel Xeon).", "HSE06 single point in our DFT code, 4 runs (164 atoms): 457 to 624 s each on 16 vCPUs (AMD EPYC)."]}